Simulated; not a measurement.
{"formula": "LiB6O9F", "space_group": "Pna2_1", "property": "band gap", "method": {"name": "HSE06, without phonons or spin–orbit coupling, but for the values that name the coupling", "program": "dft"}, "structure": {"cell": {"a": 7.62, "b": 8.536, "c": 10.854}, "sites": [["Li", "4a", 0.2364, 0.1978, 0.0005], ["B", "4a", 0.043, 0.4028, 0.167], ["B", "4a", 0.051, 0.6562, 0.2597], ["B", "4a", 0.0627, 0.1497, 0.2586], ["B", "4a", 0.0992, 0.9123, 0.3783], ["B", "4a", 0.1283, 0.8951, 0.9271], ["B", "4a", 0.1354, 0.3914, 0.5876], ["O", "4a", 0.0625, 0.7954, 0.8393], ["O", "4a", 0.0677, 0.0442, 0.9374], ["O", "4a", 0.0647, 0.2906, 0.672], ["O", "4a", 0.0836, 0.5479, 0.5847], ["O", "4a", 0.101, 0.2495, 0.1613], ["O", "4a", 0.1066, 0.745, 0.3535], ["O", "4a", 0.1105, 0.5027, 0.2524], ["O", "4a", 0.1383, 0.0083, 0.2713], ["O", "4a", 0.2486, 0.3328, 0.5042], ["F", "4a", 0.2359, 0.9302, 0.4694]], "relaxed_in": "r²SCAN", "starting_structure": "a calculated one from the Materials Project"}, "values": {"band_gap_eV": 8.36, "gap_type": "direct", "valence_top_at": "Γ", "conduction_bottom_at": "Γ", "least_direct_gap_eV": 8.36, "band_gap_with_spin_orbit_eV": 8.36}, "ground_state": {"method": "r²SCAN", "program": "dft", "energy_above_hull_meV_per_atom": 0, "band_gap_eV": 7.2, "magnetic_order": "none"}, "notes_on_the_results": {"notes": ["Spin–orbit coupling doesn't change the gap in r²SCAN on this structure, and so is taken not to change HSE06's."], "on_the_method": {"known_error": "In our tests on 19 crystals other than halides to which it gave over 6 eV, HSE06 missed the measured gap, mostly an edge of absorption, by 0.65 eV on average, and was usually too narrow."}}, "run_times": {"this_property": ["HSE06 single point with band energies (68 atoms, 8 k-points, bands at 4 k-points): 52 s on 16 vCPUs (AMD EPYC).", "r²SCAN+SOC single point with band energies (68 atoms, 3×3×3 k-mesh, with a search for the band edges over many further k-points): 4.8 min on 16 vCPUs (AMD EPYC).", "Together these used 90 vCPU-minutes.", "Of these, the runs added for a study of the band edges with spin–orbit coupling (methods run: r²SCAN+SOC) used 77 vCPU-minutes.", "A calculation may also rest on runs that weren't added for it."]}}